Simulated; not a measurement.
{"formula": "Tl2Ba2CaCu2O8", "space_group": "I4/mmm", "property": "altermagnetism and spin splitting", "method": {"name": "r²SCAN+U (U = 3 eV on Cu)", "program": "dft", "known_error": "Its classing of a given order agreed with a second analysis for all 137 antiferromagnets in our tests, so it is as sure as the calculated order and structure."}, "notes": ["These values belong to the calculated collinear order, which may well not be the real one, and another order would have others.", "The values leave out spin–orbit coupling.", "The remaining notes are on the crystal's structure and ground state.", "r²SCAN+U can choose the wrong magnetic order, or give one to a crystal that really has none."], "caution": "The crystal's structure or ground state is in some doubt; see the notes after the results.", "structure": {"cell": {"a": 3.917, "c": 30.105}, "sites": [["Tl", "4e", 0, 0, 0.2871], ["Ba", "4e", 0, 0, 0.1145], ["Ca", "2a", 0, 0, 0], ["Cu", "4e", 0, 0, 0.4495], ["O", "4d", 0, 0.5, 0.25], ["O", "4e", 0, 0, 0.356], ["O", "8g", 0, 0.5, 0.0514]], "relaxed_in": "r²SCAN+U (U = 3 eV on Cu)", "starting_structure": "a calculated one from the Materials Project"}, "values": {"is_altermagnet": false, "largest_spin_moment_within_a_sphere_μB": 0.55}, "ground_state": {"method": "r²SCAN+U", "program": "dft", "energy_above_hull_meV_per_atom": 28, "magnetic_order": "antiferromagnetic"}, "notes_on_the_results": {"notes": ["In the calculated order, spins are opposed in all of the Cu–Cu pairs at 3.04 Å and in all at 3.92 Å. The real crystal's pattern can be another.", "It isn't an altermagnet, since a translation takes one spin's atoms to the other's, which makes the two spins' bands the same at every k-point. None of the orders that were searched is one.", "The remaining notes are on the crystal's structure and ground state.", "Another structure of this formula, one from the Materials Project in space group I4/mmm too but with its atoms arranged differently, lies 26 meV per atom below the crystal.", "The crystal comes out as a metal with its U, which suits insulators: a U favours moments, and an order of charges or orbitals that would open a gap can be missed."]}}